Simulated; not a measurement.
{"formula": "Nd3N2SeBr", "space_group": "Pnma", "property": "band gap", "method": {"name": "HSE06, without phonons or spin–orbit coupling", "program": "our DFT code", "known_error": "In our tests on six semiconductors with 4f electrons in the core, HSE06's gap was narrower than the measured one, mostly an edge of absorption, by 0.35 eV on average and by up to 0.6."}, "notes": ["Real 4f levels can lie within the gap, and absorb light below it.", "Coordinates of k are in the reciprocal axes of the conventional cell.", "The remaining notes are on the crystal's structure and ground state.", "Nd is calculated as trivalent, with its 4f electrons held in the core, so their moment and levels are left out. Its PAW file is pslibrary's, regenerated with an added f projector that was set by agreement with VASP."], "values": {"band_gap_eV": 1.84, "gap_type": "direct", "valence_top_at": "Γ", "conduction_bottom_at": "Γ", "least_direct_gap_eV": 1.84}, "structure": {"cell": {"a": 13.19, "b": 4.099, "c": 12.599}, "sites": [["Nd", "4c", 0.0225, 0.25, 0.1151], ["Nd", "4c", 0.1981, 0.25, 0.8445], ["Nd", "4c", 0.4108, 0.25, 0.1101], ["N", "4c", 0.0528, 0.25, 0.9331], ["N", "4c", 0.3567, 0.25, 0.2721], ["Se", "4c", 0.4352, 0.25, 0.8539], ["Br", "4c", 0.257, 0.25, 0.5593]], "relaxed_in": "r²SCAN+rVV10", "starting_structure": "a calculated one from the Materials Project"}, "ground_state": {"method": "r²SCAN+rVV10", "program": "our DFT code", "energy_above_hull_meV_per_atom": 98, "band_gap_eV": 1.28, "magnetic_order_without_4f_moments": "none"}, "notes_on_the_results": {"notes": ["The conduction bands are as low at a point near k = (0, 0, 0.22), to within 0.01 eV."]}, "run_times": {"this_property": ["Our DFT code, HSE06 single point with band energies (28 atoms, 12 k-points, bands at 6 k-points): 6.7 min on 32 vCPUs (AMD EPYC)."]}}